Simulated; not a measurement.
{"formula": "Sc2GeTe4", "space_group": "C2/m", "property": "point defect", "of": {"defect": "Ga on Ge's site"}, "method": {"name": "r²SCAN+rVV10 supercell at one k-point, searched from several starting structures in PBEsol, corrected for its size, and set against HSE06's band edges", "program": "VASP 6.6.1, with our DFT code for the band edges and the permittivity, and pydefect 0.10.1 for the correction"}, "notes": ["Charges from +1 to −1 were calculated, in a supercell of 56 atoms whose images lie 11.0 Å apart. There, at one mean-value k-point, away from Γ, VASP relaxed eight defect structures with PBEsol, and then, with r²SCAN+rVV10, the best at each charge that the defect held. A relaxation stops, often at its first step in the second functional, once it is predicted to gain under 4 meV more in the first or 8 meV in the second, and that gain is counted. One that runs out of steps may have up to 50 meV left. The size correction (after Kumagai and Oba) uses a static permittivity of 24 to 72 by axis.", "Only the nearest neighbours are listed, so longer bonds may be left out.", "The remaining notes are on the crystal's structure and ground state.", "With spin–orbit coupling a gap in r²SCAN+rVV10 is usually too narrow, so it needn't be nearer the real one than the gap without."], "caution": "Some of these results are doubtful; see the notes after them.", "structure": {"cell": {"a": 15.418, "b": 4.139, "c": 7.21, "beta": 116.27}, "sites": [["Sc", "4i", 0.2596, 0, 0.2782], ["Ge", "2a", 0, 0, 0], ["Te", "4i", 0.1211, 0, 0.4554], ["Te", "4i", 0.3653, 0, 0.0242]], "relaxed_in": "r²SCAN+rVV10", "starting_structure": "a calculated one from the Alexandria database"}, "values": {"host_band_gap_eV": 0.8, "stable_charges": [0, -1], "transition_levels": [{"charges": "0/-1", "above_valence_band_eV": 0.18, "below_conduction_band_eV": 0.62}], "formation_energy_with_fermi_level_at_valence_band_top_eV": {"0": 0.84, "-1": 1.02}, "formation_energy_with_fermi_level_in_mid_gap_eV": 0.62, "growth_for_these_energies": {"favours_the_defect": "most", "chemical_potentials_from_elements_at_0_K_eV": {"Ga": -0.79, "Ge": 0.0}, "in_equilibrium_with": ["the phases into which the crystal would decompose, in its place", "elemental Ge", "solid GeTe from Alexandria", "solid Sc₂Te₃ from the Materials Project", "solid ScGaTe₃ (structure by analogy)"]}, "unpaired_electrons": {"0": 1, "-1": 0}}, "ground_state": {"method": "r²SCAN+rVV10", "program": "our DFT code", "energy_above_hull_meV_per_atom": 52, "magnetic_order": "none"}, "notes_on_the_results": {"notes": ["Aligned by the mean electrostatic potential, HSE06's valence-band top lies 0.12 eV below r²SCAN+rVV10's, and its conduction-band bottom 0.21 eV above r²SCAN+rVV10's, whose gap is 0.47 eV with the supercell's settings. These values leave out spin–orbit coupling, which narrows the ground state's gap by 0.12 eV. Unless it is said below, a deep level stays put while those edges move, so its depth changes by that edge's shift.", "At a charge of 0 the hole has a wide orbital made of the band's own states, so that hole's energy is counted from the valence-band top, and moves with it from r²SCAN to HSE06.", "At a charge of −1, it has 6 Te at 3.03 Å and 2 Sc at 3.54 Å, where Ge had 6 Te at 2.99 Å and 2 Sc at 3.60 Å. At a charge of 0, with one unpaired electron, it has 6 Te at 2.99 Å and 2 Sc at 3.59 Å, where Ge had 6 Te at 2.99 Å and 2 Sc at 3.60 Å.", "These energies put the crystal 52 meV per atom above its competing phases of other formulas, so it is taken as level with them, which narrows the chemical potentials' range or fixes them.", "The following capture's numbers are only for information, and aren't settled, since a carrier has a wide orbital, which so small a cell confines. At a charge of 0 the defect can capture an electron from the conduction-band bottom, which frees 0.62 eV. The atoms then move, by 2.2 amu^½ Å in mass-weighted distance, and give 0.11 eV to phonons, so the emission peaks at 0.50 eV. Of that relaxation, 0.05 eV is the correction for the cell's size, mostly for the ions' polarisation beyond it. The motion and its forces are only those within the cell. They relax too little within the cell for the phonons' energy to be told from noise, but by a classical estimate the band is 0.18 eV wide at half its height at 300 K. As it came, that energy is 17 meV, for a Huang–Rhys factor of 6.8, which is only for information. The two states' parabolas cross 0.56 eV up, which is the classical barrier to capture without light. Any error in HSE06's gap passes into these energies.", "These further numbers aren't settled. A state at a charge of +1 isn't counted, since a carrier is too loosely held for this method to be trusted on its energy. If it is counted, then by r²SCAN+rVV10's own states, at +1, 0 and −1, (+1/0) lies 0.12 eV above the valence-band top. A carrier in a wide orbital is counted from its band edge there, and moves with it from r²SCAN to HSE06. The energy of so spread a hole depends on the cell. At its one k-point, the perfect crystal's highest filled level lies 0.21 eV below the valence-band top.", "No growth is in equilibrium with so unstable a crystal. Its own atoms' chemical potentials are on average 0.05 eV higher than those that are used, and one element's may be many times that, which would shift the formation energies, but not the levels.", "The remaining notes are on the crystal's structure and ground state.", "In r²SCAN+rVV10, a gap as narrow as this crystal's is often half the real one, or less."], "on_the_method": {"known_error": "Twenty donors' levels were 0.15 eV from measured ones on average, but the seven deeper than 0.1 eV were 0.4 off and the worst 1.4; formation energies were 0.5 eV off for Schottky and Frenkel pairs, nearly all in halides, and a like calculation of neutral oxygen vacancies was 0.8 eV off."}}, "run_times": {"this_property": ["Our DFT code, r²SCAN single point, 2 runs (7 atoms): 8 s (48 k-points) and 14 s (200 k-points) on 4 vCPUs.", "Our DFT code, r²SCAN single point with band energies, 3 runs (7 atoms, 135 k-points): from 15 s (bands at 205 k-points) to 39 s (bands at 52 k-points) on 4 vCPUs, summing to 74 s.", "Our DFT code, HSE06 single point with band energies (7 atoms, 80 k-points, bands at 5 k-points): 1.9 min on 16 vCPUs (AMD EPYC).", "Our DFT code, r²SCAN single point with band energies (7 atoms, 108 k-points, bands at 4 k-points): 11 s on 4 vCPUs (AMD EPYC).", "Our DFT code, r²SCAN DFPT Γ-point phonons, permittivity and Born charges with their ground state (7 atoms, 135 k-points, 525-point k-mesh for the density and further k-points of its own for the field's response): 1.7 min on 16 vCPUs (Intel Xeon).", "pydefect, finite-size charge corrections, 10 runs: 2 s each on 4 vCPUs (AMD EPYC), summing to 20 s.", "Its runs, timed or not, include those on the perfect crystal, and any on an element, but not those behind its hull of competing phases."]}}